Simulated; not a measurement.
{"pair": "Mn–Kr", "atomic_numbers": [25, 36], "series": ["Short-range repulsion between Mn and another atom", "Short-range repulsion between Kr and another atom"], "about": "The energy of two neutral atoms as they're pushed together, over that of the separate atoms in the same method. It sets how an ion scatters and slows in plasma etching, sputtering and implantation. Each value is that of the lowest electronic state found with the nuclei at rest. A real collision can be too fast to stay in that state, and can eject electrons, and in a solid the neighbours change the last few eV.", "method": "All-electron calculations in PySCF, spin-unrestricted, with scalar relativity (spin-free X2C), Gaussian nuclei, density fitting and no spin–orbit coupling. The basis is Dyall's uncontracted all-electron triple-zeta one, to which we added even-tempered diffuse functions, and d and f functions in its gaps. It has no counterpoise correction. Of the functionals, r²SCAN is the main one, and only ωB97M-V has a term for dispersion.", "search": "At each distance r²SCAN searched the spins and the numbers of filled σ, π, δ and φ orbitals, in the like double-zeta basis, with real orbitals and the symmetry C2v. It moved one electron at a time, tried the neighbouring distances' configurations and orbitals, and tried opposite spins on the two atoms. The other methods ranked up to twelve of its configurations within 2 eV of its lowest, in that basis. Its own lowest few and each of theirs were then run in the triple-zeta basis, where each method gives its lowest. They all start from r²SCAN's orbitals, so they can miss a state that it puts higher or lacks, as where Hartree–Fock would part the two spins further, or slide into another of the same symmetry. No solution's stability was tested, so one may be a saddle point, and too high. For each free atom, up to eight within 2 eV were run in every method. A d-block atom was also run from every high-spin filling of its s and d orbitals, and of their hybrids. Under about 100 eV, Hartree–Fock then made a like search of its own for the pair, and gives the lower of its two results. MP2 and CCSD(T) weren't run on that search's states.", "correlated_methods": "CCSD(T) is unrestricted MP2 in the triple-zeta basis, plus the difference between CCSD(T) and MP2 in the double-zeta one, without its highest empty orbitals. For the pair it's the lowest over the configurations that are lowest in r²SCAN, ωB97M-V or MP2. A run with an amplitude over 0.6 has broken down, and isn't counted, for the pair or for an atom. CCSD(T) also needs the same Hartree–Fock determinant in both bases. So under 100 eV it isn't given where a jump in the difference between their MP2 correlation energies suggests otherwise, as at about 0.2% of points. MP2 and CCSD(T) correlate the outer 33 of the 61 electrons, and are given only at distances where a gap still lies between those and the rest. In MP2 tests of four heavy pairs that freeze shallow shells, that raised the repulsion by up to 4% at 20 to 110 eV, and by up to 16% at a few eV.", "formulas": "ZBL, Kr–C and Molière aren't calculations of this pair. They're the general screened Coulomb formulas that simulators of sputtering and implantation use, with the last two on Firsov's screening length, as in SDTrimSP's manual (Mutzke et al., report IPP 2019-02).", "numerical_checks": "A sample of 89 pairs was searched again, about twice as widely. Atoms with open d shells are the hardest to search, and there is one such atom in 39 of those pairs, and two in 14. Of the sample's 1845 distances, the second search was over 0.05 eV lower at 5 (at worst by 0.08 eV, for Mg–La at 2.2 Å, or 4% of its energy of 2.11 eV), and the first at 4 (at worst by 0.12 eV, for Br–Zr at 2 Å, or 7.1% of its energy of -1.67 eV). At 24 test geometries of 12 pairs, a much finer grid, exact integrals on the same density, and dropping fewer nearly dependent functions each moved r²SCAN's repulsion by at most 0.004 eV, and at most 0.7%.", "lab_check": "This sort of pair hasn't been checked against measurements, which we have only for pairs of noble gases. Pairs of noble gases missed our check against 26 curves of 14 pairs, which were fitted to the scattering of fast beams between 1954 and 1974, and mostly come from one review (Leonas, Sov. Phys. Usp. 15, 266 (1973)). At the middles of those curves, from 0.4 to 78 eV, r²SCAN's closest approach is off by a mean 5.4% (the mark was 5%, the signed mean is +3.7% and the worst 13%), CCSD(T)'s by 5.4% and the ZBL formula's by 9.7%. In its changes between pairs, of a mean 0.61 Å, r²SCAN is off by 21% (the mark was a third), with the right sign in 219 of the 222 over 0.1 Å.", "doubts": ["Some of these results are doubtful; see the notes after them."], "free_atoms_in_r²SCAN": {"Mn": {"spin": 5, "highest_filled_level_eV": -4.55}, "Kr": {"spin": 0, "highest_filled_level_eV": -9.65}}, "energies_eV": [{"distance_Å": 0.25, "r²SCAN": 9370.0, "LDA": 9348.0, "PBE0": 9365.1, "ωB97M-V": 9370.2, "Hartree–Fock": 9380.4, "ZBL": 9512.6, "Kr–C": 9437.2, "Molière": 9420.6}, {"distance_Å": 0.3, "r²SCAN": 6170.9, "LDA": 6152.3, "PBE0": 6166.7, "ωB97M-V": 6171.3, "Hartree–Fock": 6179.6, "ZBL": 6176.7, "Kr–C": 6177.1, "Molière": 6377.7}, {"distance_Å": 0.35, "r²SCAN": 4187.7, "LDA": 4173.0, "PBE0": 4184.7, "ωB97M-V": 4188.4, "Hartree–Fock": 4195.2, "MP2": 4191.2, "CCSD(T)": 4192.0, "ZBL": 4185.6, "Kr–C": 4209.8, "Molière": 4519.0}, {"distance_Å": 0.4, "r²SCAN": 2853.9, "LDA": 2842.7, "PBE0": 2851.8, "ωB97M-V": 2855.1, "Hartree–Fock": 2859.0, "MP2": 2855.6, "CCSD(T)": 2856.2, "ZBL": 2932.7, "Kr–C": 2958.8, "Molière": 3306.8}, {"distance_Å": 0.45, "r²SCAN": 2017.6, "LDA": 2008.4, "PBE0": 2016.2, "ωB97M-V": 2018.8, "Hartree–Fock": 2021.9, "MP2": 2018.3, "CCSD(T)": 2019.0, "ZBL": 2110.7, "Kr–C": 2131.5, "Molière": 2476.7}, {"distance_Å": 0.5, "r²SCAN": 1477.0, "LDA": 1469.0, "PBE0": 1476.2, "ωB97M-V": 1478.4, "Hartree–Fock": 1482.3, "MP2": 1477.7, "CCSD(T)": 1478.6, "ZBL": 1552.9, "Kr–C": 1567.2, "Molière": 1887.2}, {"distance_Å": 0.6, "r²SCAN": 844.2, "LDA": 837.1, "PBE0": 844.1, "ωB97M-V": 845.7, "Hartree–Fock": 853.0, "MP2": 844.1, "CCSD(T)": 846.2, "ZBL": 885.2, "Kr–C": 890.2, "Molière": 1136.3}, {"distance_Å": 0.7, "r²SCAN": 503.4, "LDA": 497.7, "PBE0": 503.4, "ωB97M-V": 504.6, "Hartree–Fock": 511.5, "MP2": 502.9, "CCSD(T)": 505.0, "ZBL": 531.6, "Kr–C": 532.4, "Molière": 707.3}, {"distance_Å": 0.8, "r²SCAN": 305.5, "LDA": 300.8, "PBE0": 305.7, "ωB97M-V": 306.5, "Hartree–Fock": 312.9, "MP2": 305.0, "CCSD(T)": 306.8, "ZBL": 331.9, "Kr–C": 331.1, "Molière": 450.3}, {"distance_Å": 0.9, "r²SCAN": 187.4, "LDA": 183.0, "PBE0": 187.9, "ωB97M-V": 188.7, "Hartree–Fock": 195.6, "MP2": 186.2, "CCSD(T)": 188.8, "ZBL": 213.5, "Kr–C": 212.0, "Molière": 291.5}, {"distance_Å": 1.0, "r²SCAN": 118.9, "LDA": 114.9, "PBE0": 119.4, "ωB97M-V": 120.4, "Hartree–Fock": 127.4, "MP2": 118.3, "CCSD(T)": 120.4, "ZBL": 140.7, "Kr–C": 138.9, "Molière": 191.1}, {"distance_Å": 1.1, "r²SCAN": 77.28, "LDA": 74.16, "PBE0": 77.79, "ωB97M-V": 78.49, "Hartree–Fock": 84.63, "MP2": 77.03, "CCSD(T)": 78.74, "ZBL": 94.73, "Kr–C": 92.58, "Molière": 126.5}, {"distance_Å": 1.2, "r²SCAN": 50.96, "LDA": 48.18, "PBE0": 51.48, "ωB97M-V": 52.09, "Hartree–Fock": 58.07, "MP2": 50.7, "CCSD(T)": 52.41, "ZBL": 64.95, "Kr–C": 62.54, "Molière": 84.51}, {"distance_Å": 1.3, "r²SCAN": 34.27, "LDA": 31.76, "PBE0": 34.8, "ωB97M-V": 35.31, "Hartree–Fock": 40.58, "MP2": 33.98, "CCSD(T)": 35.66, "ZBL": 45.27, "Kr–C": 42.7, "Molière": 56.83}, {"distance_Å": 1.4, "r²SCAN": 23.37, "LDA": 21.12, "PBE0": 23.89, "ωB97M-V": 24.3, "Hartree–Fock": 28.57, "MP2": 23.05, "CCSD(T)": 24.69, "ZBL": 32.04, "Kr–C": 29.4, "Molière": 38.45}, {"distance_Å": 1.5, "r²SCAN": 16.14, "LDA": 14.05, "PBE0": 16.58, "ωB97M-V": 16.88, "Hartree–Fock": 20.4, "MP2": 16.71, "CCSD(T)": 17.43, "ZBL": 22.99, "Kr–C": 20.38, "Molière": 26.14}, {"distance_Å": 1.6, "r²SCAN": 11.35, "LDA": 9.39, "PBE0": 11.61, "ωB97M-V": 11.93, "Hartree–Fock": 14.76, "MP2": 11.54, "CCSD(T)": 12.18, "ZBL": 16.71, "Kr–C": 14.21, "Molière": 17.86}, {"distance_Å": 1.8, "r²SCAN": 5.4, "LDA": 4.303, "PBE0": 5.677, "ωB97M-V": 5.941, "Hartree–Fock": 7.896, "MP2": 6.058, "CCSD(T)": 6.149, "ZBL": 9.139, "Kr–C": 7.002, "Molière": 8.424}, {"distance_Å": 2.0, "r²SCAN": 2.713, "LDA": 1.897, "PBE0": 2.978, "ωB97M-V": 3.155, "Hartree–Fock": 4.397, "MP2": 3.316, "CCSD(T)": 3.294, "ZBL": 5.197, "Kr–C": 3.499, "Molière": 4.024}, {"distance_Å": 2.2, "r²SCAN": 1.476, "LDA": 0.87, "PBE0": 1.703, "ωB97M-V": 1.82, "Hartree–Fock": 2.612, "MP2": 1.899, "CCSD(T)": 1.892, "ZBL": 3.051, "Kr–C": 1.767, "Molière": 1.942}, {"distance_Å": 2.4, "r²SCAN": 0.871, "LDA": 0.419, "PBE0": 1.042, "ωB97M-V": 1.118, "Hartree–Fock": 1.655, "MP2": 1.139, "CCSD(T)": 1.155, "ZBL": 1.836, "Kr–C": 0.9, "Molière": 0.945}, {"distance_Å": 2.6, "r²SCAN": 0.546, "LDA": 0.202, "PBE0": 0.657, "ωB97M-V": 0.702, "Hartree–Fock": 1.097, "MP2": 0.699, "CCSD(T)": 0.73, "ZBL": 1.127, "Kr–C": 0.462, "Molière": 0.463}, {"distance_Å": 2.8, "r²SCAN": 0.352, "LDA": 0.085, "PBE0": 0.412, "ωB97M-V": 0.434, "Hartree–Fock": 0.745, "MP2": 0.427, "CCSD(T)": 0.465, "ZBL": 0.702, "Kr–C": 0.239, "Molière": 0.228}, {"distance_Å": 3.0, "r²SCAN": 0.227, "LDA": 0.016, "PBE0": 0.254, "ωB97M-V": 0.257, "Hartree–Fock": 0.509, "MP2": 0.254, "CCSD(T)": 0.293, "ZBL": 0.443, "Kr–C": 0.124, "Molière": 0.113}, {"distance_Å": 3.25, "r²SCAN": 0.128, "LDA": -0.03, "PBE0": 0.132, "ωB97M-V": 0.122, "Hartree–Fock": 0.314, "MP2": 0.123, "CCSD(T)": 0.159, "ZBL": 0.252, "Kr–C": 0.055, "Molière": 0.047}, {"distance_Å": 3.5, "r²SCAN": 0.067, "LDA": -0.05, "PBE0": 0.063, "ωB97M-V": 0.047, "Hartree–Fock": 0.192, "MP2": 0.05, "CCSD(T)": 0.082, "ZBL": 0.145, "Kr–C": 0.024, "Molière": 0.02}, {"distance_Å": 3.75, "r²SCAN": 0.03, "LDA": -0.054, "PBE0": 0.025, "ωB97M-V": 0.01, "Hartree–Fock": 0.116, "MP2": 0.012, "CCSD(T)": 0.04, "ZBL": 0.084, "Kr–C": 0.011, "Molière": 0.008}], "closest_approach": {"about": "The turning point of a head-on collision with that energy in the centre-of-mass frame, by interpolating each method's energies.", "values": [{"energy_eV": 1, "distance_Å": {"r²SCAN": 2.345, "LDA": 2.163, "PBE0": 2.418, "ωB97M-V": 2.448, "Hartree–Fock": 2.647, "MP2": 2.453, "CCSD(T)": 2.462, "ZBL": 2.65, "Kr–C": 2.369, "Molière": 2.384}, "formulas'_errors_in_%_of_r²SCAN's_distance": {"ZBL": 13.0, "Kr–C": 1.0, "Molière": 1.7}, "of_the_methods_but_Hartree–Fock": {"spread_in_%_of_r²SCAN's_distance": 12.7, "against_ZBL": "all stop the atoms closer together"}}, {"energy_eV": 3, "distance_Å": {"r²SCAN": 1.969, "LDA": 1.888, "PBE0": 1.998, "ωB97M-V": 2.017, "Hartree–Fock": 2.144, "MP2": 2.035, "CCSD(T)": 2.032, "ZBL": 2.206, "Kr–C": 2.045, "Molière": 2.08}, "formulas'_errors_in_%_of_r²SCAN's_distance": {"ZBL": 12.0, "Kr–C": 3.8, "Molière": 5.6}, "of_the_methods_but_Hartree–Fock": {"spread_in_%_of_r²SCAN's_distance": 7.4, "against_ZBL": "all stop the atoms closer together"}}, {"energy_eV": 10, "distance_Å": {"r²SCAN": 1.634, "LDA": 1.584, "PBE0": 1.641, "ωB97M-V": 1.65, "Hartree–Fock": 1.723, "MP2": 1.642, "CCSD(T)": 1.656, "ZBL": 1.769, "Kr–C": 1.699, "Molière": 1.754}, "formulas'_errors_in_%_of_r²SCAN's_distance": {"ZBL": 8.3, "Kr–C": 3.9, "Molière": 7.3}, "of_the_methods_but_Hartree–Fock": {"spread_in_%_of_r²SCAN's_distance": 4.4, "against_ZBL": "all stop the atoms closer together"}}, {"energy_eV": 30, "distance_Å": {"r²SCAN": 1.334, "LDA": 1.314, "PBE0": 1.339, "ωB97M-V": 1.343, "Hartree–Fock": 1.386, "MP2": 1.331, "CCSD(T)": 1.346, "ZBL": 1.419, "Kr–C": 1.395, "Molière": 1.464}, "formulas'_errors_in_%_of_r²SCAN's_distance": {"ZBL": 6.4, "Kr–C": 4.5, "Molière": 9.7}, "of_the_methods_but_Hartree–Fock": {"spread_in_%_of_r²SCAN's_distance": 2.4, "against_ZBL": "all stop the atoms closer together"}}, {"energy_eV": 100, "distance_Å": {"r²SCAN": 1.04, "LDA": 1.031, "PBE0": 1.041, "ωB97M-V": 1.043, "Hartree–Fock": 1.058, "MP2": 1.039, "CCSD(T)": 1.043, "ZBL": 1.086, "Kr–C": 1.081, "Molière": 1.158}, "formulas'_errors_in_%_of_r²SCAN's_distance": {"ZBL": 4.5, "Kr–C": 4.0, "Molière": 11.4}, "of_the_methods_but_Hartree–Fock": {"spread_in_%_of_r²SCAN's_distance": 1.1, "against_ZBL": "all stop the atoms closer together"}}, {"energy_eV": 300, "distance_Å": {"r²SCAN": 0.804, "LDA": 0.801, "PBE0": 0.804, "ωB97M-V": 0.804, "Hartree–Fock": 0.809, "MP2": 0.803, "CCSD(T)": 0.805, "ZBL": 0.822, "Kr–C": 0.822, "Molière": 0.893}, "formulas'_errors_in_%_of_r²SCAN's_distance": {"ZBL": 2.3, "Kr–C": 2.2, "Molière": 11.1}, "of_the_methods_but_Hartree–Fock": {"spread_in_%_of_r²SCAN's_distance": 0.5, "against_ZBL": "all stop the atoms closer together"}}, {"energy_eV": 1000, "distance_Å": {"r²SCAN": 0.569, "LDA": 0.567, "PBE0": 0.569, "ωB97M-V": 0.569, "Hartree–Fock": 0.57, "MP2": 0.569, "CCSD(T)": 0.569, "ZBL": 0.577, "Kr–C": 0.579, "Molière": 0.626}, "formulas'_errors_in_%_of_r²SCAN's_distance": {"ZBL": 1.5, "Kr–C": 1.8, "Molière": 10.2}, "of_the_methods_but_Hartree–Fock": {"spread_in_%_of_r²SCAN's_distance": 0.3, "against_ZBL": "all stop the atoms closer together"}}, {"energy_eV": 3000, "distance_Å": {"r²SCAN": 0.3932, "LDA": 0.3927, "PBE0": 0.3931, "ωB97M-V": 0.3933, "Hartree–Fock": 0.3935, "MP2": 0.3933, "CCSD(T)": 0.3933, "ZBL": 0.3967, "Kr–C": 0.398, "Molière": 0.4165}, "formulas'_errors_in_%_of_r²SCAN's_distance": {"ZBL": 0.9, "Kr–C": 1.2, "Molière": 5.9}, "of_the_methods_but_Hartree–Fock": {"spread_in_%_of_r²SCAN's_distance": 0.2, "against_ZBL": "all stop the atoms closer together"}}]}, "momentum_transfer_cross_section": {"about": "The classical scattering integral of 1 − cos θ over the impact area, at that energy in the centre-of-mass frame, by our own quadrature. A calculated curve counts only where it's positive, so the pair's attraction is left out. The nuclear stopping is the energy that the moving atom loses to one at rest, integrated over the impact area, and so is that area times half its loss in a head-on collision. It's for the elements' mean masses, and leaves out electronic stopping.", "values": [{"energy_eV": 100, "area_Å²": {"r²SCAN": 3.95, "LDA": 3.88, "PBE0": 3.96, "ωB97M-V": 3.98, "Hartree–Fock": 4.15, "MP2": 3.93, "CCSD(T)": 3.99, "ZBL": 4.36, "Kr–C": 4.3, "Molière": 4.87}, "formulas'_errors_in_%_of_r²SCAN's_area": {"ZBL": 10.4, "Kr–C": 8.9, "Molière": 23.3}, "nuclear_stopping": {"Mn on Kr": {"energy_in_the_laboratory_eV": 166, "eV_Å²": {"r²SCAN": 313.0, "ZBL": 346.0}}, "Kr on Mn": {"energy_in_the_laboratory_eV": 253, "eV_Å²": {"r²SCAN": 477.0, "ZBL": 527.0}}}}, {"energy_eV": 300, "area_Å²": {"r²SCAN": 2.41, "LDA": 2.39, "PBE0": 2.42, "ωB97M-V": 2.42, "Hartree–Fock": 2.46, "MP2": 2.41, "CCSD(T)": 2.42, "ZBL": 2.58, "Kr–C": 2.57, "Molière": 3.01}, "formulas'_errors_in_%_of_r²SCAN's_area": {"ZBL": 6.6, "Kr–C": 6.5, "Molière": 24.7}, "nuclear_stopping": {"Mn on Kr": {"energy_in_the_laboratory_eV": 497, "eV_Å²": {"r²SCAN": 574.0, "ZBL": 612.0}}, "Kr on Mn": {"energy_in_the_laboratory_eV": 758, "eV_Å²": {"r²SCAN": 875.0, "ZBL": 933.0}}}}, {"energy_eV": 1000, "area_Å²": {"r²SCAN": 1.28, "LDA": 1.28, "PBE0": 1.28, "ωB97M-V": 1.29, "Hartree–Fock": 1.29, "MP2": 1.28, "CCSD(T)": 1.29, "ZBL": 1.32, "Kr–C": 1.33, "Molière": 1.57}, "formulas'_errors_in_%_of_r²SCAN's_area": {"ZBL": 3.1, "Kr–C": 3.4, "Molière": 22.5}, "nuclear_stopping": {"Mn on Kr": {"energy_in_the_laboratory_eV": 1656, "eV_Å²": {"r²SCAN": 1020.0, "ZBL": 1050.0}}, "Kr on Mn": {"energy_in_the_laboratory_eV": 2525, "eV_Å²": {"r²SCAN": 1550.0, "ZBL": 1600.0}}}}, {"energy_eV": 3000, "area_Å²": {"r²SCAN": 0.637, "LDA": 0.636, "PBE0": 0.637, "ωB97M-V": 0.638, "Hartree–Fock": 0.638, "MP2": 0.638, "CCSD(T)": 0.638, "ZBL": 0.655, "Kr–C": 0.66, "Molière": 0.751}, "formulas'_errors_in_%_of_r²SCAN's_area": {"ZBL": 2.8, "Kr–C": 3.5, "Molière": 17.9}, "nuclear_stopping": {"Mn on Kr": {"energy_in_the_laboratory_eV": 4967, "eV_Å²": {"r²SCAN": 1510.0, "ZBL": 1560.0}}, "Kr on Mn": {"energy_in_the_laboratory_eV": 7576, "eV_Å²": {"r²SCAN": 2310.0, "ZBL": 2370.0}}}}]}, "electronic_states": {"about": "In r²SCAN. The screening is the energy as a share of the bare nuclei's repulsion. The spin is the excess of electrons with one spin over those with the other, or 2S. Where S² is well over S(S + 1), the determinant mixes several spin states, and its spin needn't be the true ground state's. Other methods' spins are given where their lowest configuration's differs. A dipole is positive if the second atom's end is. The next configuration's energy is over the lowest's, and is given only where one that was run lies within 1 eV. It has to differ in its numbers of σ, π, δ or φ electrons, or of doubly filled orbitals.", "values": [{"distance_Å": 0.25, "screening": 0.181, "electrons": "25 σ, 24 π, 12 δ", "spin": 1, "S²": 0.75, "highest_filled_level_eV": -4.87, "dipole_D": 0.07, "starts_tried": 15}, {"distance_Å": 0.3, "screening": 0.143, "electrons": "26 σ, 24 π, 11 δ", "spin": 1, "S²": 0.75, "highest_filled_level_eV": -5.16, "dipole_D": 1.22, "next_configuration_eV": 0.37, "starts_tried": 18}, {"distance_Å": 0.35, "screening": 0.113, "electrons": "27 σ, 24 π, 10 δ", "spin": 3, "S²": 3.75, "highest_filled_level_eV": -2.72, "dipole_D": 0.55, "spin_in_other_methods": {"ωB97M-V": 1}, "next_configuration_eV": 0.18, "starts_tried": 24}, {"distance_Å": 0.4, "screening": 0.0881, "electrons": "27 σ, 25 π, 9 δ", "spin": 3, "S²": 3.75, "highest_filled_level_eV": -3.41, "dipole_D": 2.56, "next_configuration_eV": 0.7, "starts_tried": 25}, {"distance_Å": 0.45, "screening": 0.0701, "electrons": "27 σ, 26 π, 8 δ", "spin": 3, "S²": 3.76, "highest_filled_level_eV": -4.13, "dipole_D": 3.39, "next_configuration_eV": 0.37, "starts_tried": 20}, {"distance_Å": 0.5, "screening": 0.057, "electrons": "27 σ, 26 π, 8 δ", "spin": 3, "S²": 3.76, "highest_filled_level_eV": -3.69, "dipole_D": 2.04, "next_configuration_eV": 0.62, "starts_tried": 17}, {"distance_Å": 0.6, "screening": 0.0391, "electrons": "26 σ, 27 π, 8 δ", "spin": 1, "S²": 0.76, "highest_filled_level_eV": -4.53, "dipole_D": 2.7, "starts_tried": 8}, {"distance_Å": 0.7, "screening": 0.0272, "electrons": "25 σ, 28 π, 8 δ", "spin": 1, "S²": 0.76, "highest_filled_level_eV": -4.85, "dipole_D": 1.85, "starts_tried": 7}, {"distance_Å": 0.8, "screening": 0.0189, "electrons": "25 σ, 28 π, 8 δ", "spin": 1, "S²": 0.76, "highest_filled_level_eV": -5.25, "dipole_D": 0.63, "starts_tried": 7}, {"distance_Å": 0.9, "screening": 0.013, "electrons": "26 σ, 27 π, 8 δ", "spin": 1, "S²": 0.76, "highest_filled_level_eV": -4.88, "dipole_D": 0.17, "next_configuration_eV": 0.48, "starts_tried": 16}, {"distance_Å": 1.0, "screening": 0.00917, "electrons": "27 σ, 26 π, 8 δ", "spin": 3, "S²": 3.76, "highest_filled_level_eV": -4.79, "dipole_D": 0.57, "next_configuration_eV": 0.52, "starts_tried": 22}, {"distance_Å": 1.1, "screening": 0.00656, "electrons": "28 σ, 26 π, 7 δ", "spin": 3, "S²": 3.76, "highest_filled_level_eV": -5.21, "dipole_D": -0.38, "next_configuration_eV": 0.96, "starts_tried": 23}, {"distance_Å": 1.2, "screening": 0.00472, "electrons": "28 σ, 26 π, 7 δ", "spin": 3, "S²": 3.76, "highest_filled_level_eV": -4.18, "dipole_D": -0.78, "next_configuration_eV": 0.89, "starts_tried": 19}, {"distance_Å": 1.3, "screening": 0.00344, "electrons": "28 σ, 26 π, 7 δ", "spin": 3, "S²": 3.76, "highest_filled_level_eV": -3.46, "dipole_D": -0.83, "spin_in_other_methods": {"Hartree–Fock": 5}, "next_configuration_eV": 0.53, "starts_tried": 19}, {"distance_Å": 1.4, "screening": 0.00252, "electrons": "28 σ, 26 π, 7 δ", "spin": 3, "S²": 3.76, "highest_filled_level_eV": -2.96, "dipole_D": -0.69, "spin_in_other_methods": {"Hartree–Fock": 5}, "next_configuration_eV": 0.3, "starts_tried": 26}, {"distance_Å": 1.5, "screening": 0.00187, "electrons": "28 σ, 26 π, 7 δ", "spin": 3, "S²": 3.77, "highest_filled_level_eV": -2.62, "dipole_D": -0.46, "spin_in_other_methods": {"Hartree–Fock": 5, "MP2": 5}, "next_configuration_eV": 0.17, "starts_tried": 21}, {"distance_Å": 1.6, "screening": 0.0014, "electrons": "29 σ, 26 π, 6 δ", "spin": 5, "S²": 8.77, "highest_filled_level_eV": -3.23, "dipole_D": 3.74, "spin_in_other_methods": {"LDA": 3, "ωB97M-V": 3}, "next_configuration_eV": 0.01, "starts_tried": 25}, {"distance_Å": 1.8, "screening": 0.00075, "electrons": "29 σ, 26 π, 6 δ", "spin": 5, "S²": 8.79, "highest_filled_level_eV": -3.56, "dipole_D": 3.79, "next_configuration_eV": 0.68, "starts_tried": 16}, {"distance_Å": 2.0, "screening": 0.000419, "electrons": "29 σ, 26 π, 6 δ", "spin": 5, "S²": 8.8, "highest_filled_level_eV": -3.78, "dipole_D": 3.75, "next_configuration_eV": 0.8, "starts_tried": 16}, {"distance_Å": 2.2, "screening": 0.000251, "electrons": "29 σ, 26 π, 6 δ", "spin": 5, "S²": 8.8, "highest_filled_level_eV": -3.64, "dipole_D": 3.56, "next_configuration_eV": 0.83, "starts_tried": 16}, {"distance_Å": 2.4, "screening": 0.000161, "electrons": "29 σ, 26 π, 6 δ", "spin": 5, "S²": 8.8, "highest_filled_level_eV": -3.67, "dipole_D": 3.22, "next_configuration_eV": 0.92, "starts_tried": 16}, {"distance_Å": 2.6, "screening": 0.000109, "electrons": "29 σ, 26 π, 6 δ", "spin": 5, "S²": 8.79, "highest_filled_level_eV": -3.8, "dipole_D": 2.76, "starts_tried": 20}, {"distance_Å": 2.8, "screening": 7.6e-05, "electrons": "29 σ, 26 π, 6 δ", "spin": 5, "S²": 8.79, "highest_filled_level_eV": -3.95, "dipole_D": 2.25, "starts_tried": 20}, {"distance_Å": 3.0, "screening": 5.26e-05, "electrons": "29 σ, 26 π, 6 δ", "spin": 5, "S²": 8.78, "highest_filled_level_eV": -4.1, "dipole_D": 1.75, "starts_tried": 20}, {"distance_Å": 3.25, "screening": 3.21e-05, "electrons": "29 σ, 26 π, 6 δ", "spin": 5, "S²": 8.78, "highest_filled_level_eV": -4.26, "dipole_D": 1.2, "starts_tried": 20}, {"distance_Å": 3.5, "screening": 1.8e-05, "electrons": "29 σ, 26 π, 6 δ", "spin": 5, "S²": 8.78, "highest_filled_level_eV": -4.38, "dipole_D": 0.77, "starts_tried": 20}, {"distance_Å": 3.75, "screening": 8.56e-06, "electrons": "29 σ, 26 π, 6 δ", "spin": 5, "S²": 8.78, "highest_filled_level_eV": -4.46, "dipole_D": 0.45, "starts_tried": 18}]}, "convergence_with_the_basis": [{"distance_Å": 0.4, "r²SCAN_eV": {"double_zeta": 2885.2, "triple_zeta": 2853.9, "quadruple_zeta": 2851.9}, "triple_over_quadruple_in_%": 0.1}, {"distance_Å": 0.8, "r²SCAN_eV": {"double_zeta": 308.8, "triple_zeta": 305.5, "quadruple_zeta": 304.8}, "triple_over_quadruple_in_%": 0.2}, {"distance_Å": 1.3, "r²SCAN_eV": {"double_zeta": 34.66, "triple_zeta": 34.27, "quadruple_zeta": 34.15}, "triple_over_quadruple_in_%": 0.3}, {"distance_Å": 2.0, "r²SCAN_eV": {"double_zeta": 2.742, "triple_zeta": 2.713, "quadruple_zeta": 2.697}, "triple_over_quadruple_in_%": 0.6}], "against_VASP": {"about": "How close VASP's PAW files can come. These are other runs than those above: r²SCAN without spin and with Fermi smearing of 0.3 eV, for the pair and its atoms, so that both codes treat spin and occupations alike. The values are free energies. VASP had its PBE-made files, a cubic box of 11 Å and the stated cutoff. Its error is against PySCF with all electrons, and includes those of its frozen cores, its overlapping spheres, its cutoff and its box, and that of PySCF's basis. The box's reached 3.5% in tests with Cs, at 3 eV. VASP's error is given as a percentage only where the all-electron repulsion is over 3 eV. A null is a run that didn't converge or finish, as VASP's may not where its spheres overlap far.", "values": [{"distance_Å": 0.9, "all_electrons_eV": 182.4, "VASP_eV": {"Mn and Kr at 400 eV": 129.7, "Mn_pv and Kr at 400 eV": 183.0, "Mn_sv_GW and Kr_GW at 900 eV": 140.2}, "error_in_%": {"Mn and Kr at 400 eV": -28.9, "Mn_pv and Kr at 400 eV": 0.4, "Mn_sv_GW and Kr_GW at 900 eV": -23.1}}, {"distance_Å": 1.0, "all_electrons_eV": 114.3, "VASP_eV": {"Mn and Kr at 400 eV": 94.12, "Mn_pv and Kr at 400 eV": 124.1, "Mn_sv_GW and Kr_GW at 900 eV": 89.68}, "error_in_%": {"Mn and Kr at 400 eV": -17.6, "Mn_pv and Kr at 400 eV": 8.6, "Mn_sv_GW and Kr_GW at 900 eV": -21.5}}, {"distance_Å": 1.1, "all_electrons_eV": 73.02, "VASP_eV": {"Mn and Kr at 400 eV": 67.26, "Mn_pv and Kr at 400 eV": 83.33, "Mn_sv_GW and Kr_GW at 900 eV": 59.76}, "error_in_%": {"Mn and Kr at 400 eV": -7.9, "Mn_pv and Kr at 400 eV": 14.1, "Mn_sv_GW and Kr_GW at 900 eV": -18.2}}, {"distance_Å": 1.2, "all_electrons_eV": 47.02, "VASP_eV": {"Mn and Kr at 400 eV": 46.79, "Mn_pv and Kr at 400 eV": 54.97, "Mn_sv_GW and Kr_GW at 900 eV": 40.95}, "error_in_%": {"Mn and Kr at 400 eV": -0.5, "Mn_pv and Kr at 400 eV": 16.9, "Mn_sv_GW and Kr_GW at 900 eV": -12.9}}, {"distance_Å": 1.3, "all_electrons_eV": 30.48, "VASP_eV": {"Mn and Kr at 400 eV": 31.72, "Mn_pv and Kr at 400 eV": 35.51, "Mn_sv_GW and Kr_GW at 900 eV": 28.44}, "error_in_%": {"Mn and Kr at 400 eV": 4.1, "Mn_pv and Kr at 400 eV": 16.5, "Mn_sv_GW and Kr_GW at 900 eV": -6.7}}, {"distance_Å": 1.4, "all_electrons_eV": 19.71, "VASP_eV": {"Mn and Kr at 400 eV": 20.97, "Mn_pv and Kr at 400 eV": 22.44, "Mn_sv_GW and Kr_GW at 900 eV": 19.46}, "error_in_%": {"Mn and Kr at 400 eV": 6.4, "Mn_pv and Kr at 400 eV": 13.8, "Mn_sv_GW and Kr_GW at 900 eV": -1.3}}, {"distance_Å": 1.5, "all_electrons_eV": 12.61, "VASP_eV": {"Mn and Kr at 400 eV": 13.54, "Mn_pv and Kr at 400 eV": 13.95, "Mn_sv_GW and Kr_GW at 900 eV": 12.9}, "error_in_%": {"Mn and Kr at 400 eV": 7.4, "Mn_pv and Kr at 400 eV": 10.6, "Mn_sv_GW and Kr_GW at 900 eV": 2.3}}, {"distance_Å": 1.6, "all_electrons_eV": 7.944, "VASP_eV": {"Mn and Kr at 400 eV": 8.555, "Mn_pv and Kr at 400 eV": 8.583, "Mn_sv_GW and Kr_GW at 900 eV": 8.234}, "error_in_%": {"Mn and Kr at 400 eV": 7.7, "Mn_pv and Kr at 400 eV": 8.0, "Mn_sv_GW and Kr_GW at 900 eV": 3.6}}, {"distance_Å": 1.8, "all_electrons_eV": 2.948, "VASP_eV": {"Mn and Kr at 400 eV": 3.17, "Mn_pv and Kr at 400 eV": 3.138, "Mn_sv_GW and Kr_GW at 900 eV": 3.013}}, {"distance_Å": 2.0, "all_electrons_eV": 0.955, "VASP_eV": {"Mn and Kr at 400 eV": 1.02, "Mn_pv and Kr at 400 eV": 1.023, "Mn_sv_GW and Kr_GW at 900 eV": 0.958}}, {"distance_Å": 2.2, "all_electrons_eV": 0.24, "VASP_eV": {"Mn and Kr at 400 eV": 0.257, "Mn_pv and Kr at 400 eV": 0.272, "Mn_sv_GW and Kr_GW at 900 eV": 0.234}}]}, "notes_on_the_results": {"doubts": ["At 1.5 Å a coupled-cluster amplitude is over 0.25, so one determinant describes the pair poorly, and MP2 and CCSD(T) are less sure there."]}, "run_times": ["a free atom's levels in PySCF, in r²SCAN and then Hartree–Fock, to choose its frozen core, 2 runs (1 atoms): 3 to 7 s each on 16 vCPUs (AMD EPYC, Intel Xeon).", "all-electron runs of a free atom in PySCF: a search of its configurations in r²SCAN, and then LDA, PBE0, ωB97M-V, Hartree–Fock, MP2 and CCSD(T), 2 runs (1 atoms): 10 to 37 s each on 16 vCPUs (AMD EPYC).", "all-electron runs of the pair at each distance in PySCF: a search of its configurations in r²SCAN, and then LDA, PBE0, ωB97M-V, Hartree–Fock, MP2 and CCSD(T) (2 atoms): 4,406 s on 32 vCPUs (Intel Xeon).", "a search of the pair's configurations, in all-electron Hartree–Fock in PySCF (2 atoms): 1,420 s on 16 vCPUs (AMD EPYC).", "all-electron runs of a free atom in PySCF, from each high-spin filling of its s and d orbitals: r²SCAN, LDA, PBE0, ωB97M-V, Hartree–Fock, MP2 and CCSD(T) (1 atoms): 79 s on 16 vCPUs (Intel Xeon).", "all-electron r²SCAN single points without spin in PySCF, of the pair and its atoms (2 atoms): 182 s on 16 vCPUs (AMD EPYC)."]}